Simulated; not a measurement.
{"formula": "NiPd9In2", "space_group": "P4/mmm", "property": "magnetic moments under pressure", "method": {"name": "r²SCAN, from cells of slightly less and more volume with the shape and atoms relaxed, at 0 K", "program": "dft", "known_error": "In our tests of r²SCAN on three strongly magnetic metals, the net moment's fall with pressure was within 12% of the measured one in two of them, but three times too small in YFe₂, and in 29 crystals whose d ln m/d ln V was 1 or more, another meta-GGA found no magnetic order in half, and typically differed by a factor of two in the rest."}, "notes": ["The remaining notes are on the crystal's structure and ground state.", "r²SCAN can give a metal moments that are too large, or that the real one lacks, and can choose the wrong order."], "values": {"log_moment_slope_with_log_volume": 1.07, "hydrostatic_bulk_modulus_GPa": 167}, "structure": {"cell": {"a": 3.969, "c": 11.664}, "sites": [["Ni", "1a", 0, 0, 0], ["Pd", "1c", 0.5, 0.5, 0], ["Pd", "2e", 0, 0.5, 0.5], ["Pd", "2h", 0.5, 0.5, 0.3267], ["Pd", "4i", 0, 0.5, 0.1555], ["In", "2g", 0, 0, 0.328]], "relaxed_in": "r²SCAN", "starting_structure": "a calculated one from the Alexandria database"}, "ground_state": {"method": "r²SCAN", "program": "dft", "energy_above_hull_meV_per_atom": 49, "magnetic_order": "antiferromagnetic"}, "notes_on_the_results": {"notes": ["With 2% less and more volume (steps of 0.02 in ln V), and the shape and atoms relaxed, in the same magnetic order, the pressure changes by +3.53 and −3.17 GPa, which is a bulk modulus of 167 GPa. Each 1% of volume changes a by 0.34% and c by 0.32%.", "The integral of the spin density's size, which is 0.11 μB per atom, changes by −2.19% when squeezed and by +2.09% when stretched, so d ln m/d ln V is 1.07."]}, "run_times": {"this_property": ["r²SCAN relaxation in a fixed cell, 7 runs (24 atoms, 243 k-points, spin-polarised): from 1.9 min (2 steps) to 5.1 min (4 steps) on 16 vCPUs (Intel Xeon), summing to 21 min."]}}